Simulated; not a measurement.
{"formula": "Cs2SrIrO6", "space_group": "Fm-3m", "property": "relaxed structure and formation energy", "method": {"name": "r²SCAN", "program": "dft", "known_error": "On oxides and halides in our tests, it missed measured formation enthalpies by 0.07 eV per atom and volumes by 1% on average. Its competing phases and elements may have used any of our builds. Put on one zero, their energies agreed within 0.13 meV per atom in nine of ten, but about one magnetic run in fifty ended in another state."}, "notes": ["A learned potential took the relaxation's first steps, and DFT finished it. No distortion of lower symmetry was looked for, except any that an order of spins or orbitals brings, so the crystal may be unstable against one.", "The values with spin–orbit coupling rest on a further run, with no atom moved and the spins started along c. All the others leave it out.", "The hull is built from a list of measured and predicted phases of these elements, in the same method. Most of those were relaxed by a learned potential and then loosely by DFT, which in a few left the potential's cell as it was.", "In our tests the cohesive energies of 22 transition metals missed by 0.4 eV per atom on average, and a compound carries its elements' errors in proportion.", "The states at the Fermi level are averaged over about 0.1 eV.", "The formation energy is relative to bcc Cs, fcc Sr (ferromagnetic in r²SCAN, unlike the real metal; the moments lower that metal by about 8 meV per Sr atom), fcc Ir and O₂ molecules.", "Our list of phases has no other structure of this formula, so none was compared.", "Without a U, r²SCAN can turn an insulating oxide or halide with moments into a metal.", "The magnetic orders were compared without spin–orbit coupling, which is strong on Ir, and can change which is lowest.", "r²SCAN can give a metal moments that are too large, or that the real one lacks, and can choose the wrong order."], "structure": {"cell": {"a": 8.763}, "sites": [["Cs", "8c", 0.25, 0.25, 0.25], ["Sr", "4a", 0, 0, 0], ["Ir", "4b", 0.5, 0.5, 0.5], ["O", "24e", 0.2863, 0, 0]], "relaxed_in": "r²SCAN", "before_relaxation": {"source": "a calculated one from the Open Quantum Materials Database", "space_group": "Fm-3m", "cell": {"a": 8.75}, "sites": [["Cs", "8c", 0.25, 0.25, 0.25], ["Sr", "4a", 0, 0, 0], ["Ir", "4b", 0.5, 0.5, 0.5], ["O", "24e", 0.2835, 0, 0]]}}, "values": {"formation_energy_eV_per_atom": -1.526, "energy_above_hull_meV_per_atom": 41, "cohesive_energy_eV_per_atom": 4.26, "band_gap_eV": 0.0, "states_at_fermi_level_per_eV_per_atom": 0.46, "unenhanced_sommerfeld_coefficient_mJ_per_K2_per_mol_of_atoms": 1.08, "density_g_per_cm3": 6.33, "volume_Å3_per_atom": 16.82, "magnetic_order": "ferromagnetic", "kind_of_order_is_decided_in_this_method": true, "net_moment_μB_per_formula_unit": 0.88, "formation_energy_with_spin_orbit_eV_per_atom": -1.536, "band_gap_with_spin_orbit_eV": 0.0, "states_at_fermi_level_with_spin_orbit_per_eV_per_atom": 0.53, "dimensions_of_bonding": 3, "is_polar": false, "nearest_neighbours_Å": {"Ir–O": 1.87, "Sr–O": 2.51, "Cs–O": 3.11}, "neighbours": {"Cs": "12 O at 3.11 Å [distorted CsO₁₂ cuboctahedron]", "Sr": "6 O at 2.51 Å [SrO₆ octahedron]", "Ir": "6 O at 1.87 Å [IrO₆ octahedron]", "O": "1 Ir at 1.87 Å, 1 Sr at 2.51 Å and 4 Cs at 3.11 Å"}, "shortest_distances_of_other_pairs_Å": {"Cs–Sr": 3.79, "Cs–Ir": 3.79}, "lowest_mixture_of_other_formulas": [{"formula": "Cs3IrO5", "space_group": "Cmcm", "share_of_atoms": 0.573, "formation_energy_eV_per_atom": -1.322, "structure_is_from": "our own calculations"}, {"formula": "Sr11Ir4O24", "space_group": "I4_1/a", "share_of_atoms": 0.354, "formation_energy_eV_per_atom": -2.206, "structure_is_by_analogy": true}, {"formula": "Cs(O2)4", "space_group": "Immm", "share_of_atoms": 0.068, "formation_energy_eV_per_atom": -0.352, "structure_is_by_analogy": true}, {"formula": "CsO2", "space_group": "C2/c", "share_of_atoms": 0.004, "formation_energy_eV_per_atom": -0.957, "structure_is_from": "our own calculations"}], "energy_above_that_mixture_meV_per_atom": 41}, "notes_on_the_results": {"notes": ["Through its 6 O, Sr shares corners with 6 Ir. Through its 6 O, Ir shares corners with 6 Sr. That count leaves out Cs.", "The relaxed crystal is itself among the listed phases, one from OQMD."]}, "run_times": {"relaxation_and_ground_state": ["The learned potential PET-MAD, first guess at the structure, which DFT may not use (10 atoms): 14 s on 4 vCPUs (AMD EPYC).", "r²SCAN single point, 11 runs (10 atoms): from 6 s (6×6×6 k-mesh, light settings) to 33 s (8×8×8 k-mesh, spin-polarised) on 4 vCPUs (Intel Xeon), summing to 2.9 min.", "r²SCAN single point, 4 runs (spin-polarised): from 8 s (20 atoms, 108 k-points, light settings) to 37 s (40 atoms, 64 k-points, light settings) on 16 vCPUs (Intel Xeon), summing to 93 s.", "r²SCAN relaxation, 2 runs (10 atoms, 6×6×6 k-mesh, spin-polarised): 12 s (4 steps) and 13 s (6 steps) on 16 vCPUs (Intel Xeon).", "r²SCAN single point with band energies (10 atoms, 8×8×8 k-mesh, bands at 68 k-points, spin-polarised): 11 s on 16 vCPUs (Intel Xeon).", "r²SCAN single point with band energies, 2 runs (10 atoms, 8×8×8 k-mesh, spin-polarised): 28 s (bands at 11 k-points) and 38 s (bands at 12 k-points) on 4 vCPUs (Intel Xeon).", "r²SCAN single point with density of states (10 atoms, 5×5×5 k-mesh, 10×10×10 k-mesh for the density of states, spin-polarised): 27 s on 4 vCPUs (Intel Xeon).", "r²SCAN+SOC single point with density of states (10 atoms, 5×5×5 k-mesh, 10×10×10 k-mesh for the density of states): 28 s on 16 vCPUs (Intel Xeon).", "Together these used 61 vCPU-minutes."]}}